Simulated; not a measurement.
{"formula": "Ce3Ag4Sn4", "space_group": "Immm", "property": "magnetic moments under pressure", "method": {"name": "r²SCAN, from cells of slightly less and more volume with the shape and atoms relaxed, at 0 K", "program": "dft", "known_error": "In our tests of r²SCAN on three strongly magnetic metals, the net moment's fall with pressure was within 12% of the measured one in two of them, but three times too small in YFe₂, and in 29 crystals whose d ln m/d ln V was 1 or more, another meta-GGA found no magnetic order in half, and typically differed by a factor of two in the rest."}, "notes": ["The values leave out spin–orbit coupling.", "The remaining notes are on the crystal's structure and ground state.", "r²SCAN leaves the 4f electron of trivalent Ce at the Fermi level, which can make an insulator a metal. A partly filled 4f shell has several states in r²SCAN, and a calculation can end in one that is up to 0.1 eV per atom above the lowest.", "r²SCAN can give a metal moments that are too large, or that the real one lacks, and can choose the wrong order."], "caution": "Some of these results are doubtful; see the notes after them.", "structure": {"cell": {"a": 4.717, "b": 7.391, "c": 15.652}, "sites": [["Ce", "2a", 0, 0, 0], ["Ce", "4j", 0.5, 0, 0.3689], ["Ag", "8l", 0, 0.3073, 0.3311], ["Sn", "4h", 0, 0.193, 0.5], ["Sn", "4i", 0, 0, 0.2161]], "relaxed_in": "r²SCAN", "starting_structure": "a calculated one from the Materials Project"}, "values": {"log_moment_slope_with_log_volume": null, "hydrostatic_bulk_modulus_GPa": null}, "ground_state": {"method": "r²SCAN", "program": "dft", "energy_above_hull_meV_per_atom": 0, "magnetic_order": "antiferromagnetic"}, "notes_on_the_results": {"notes": ["Under pressure the energy jumps in a strained cell, as it does where the electrons end in another state, so no slope is given.", "Its elastic constants didn't settle whether the structure is mechanically stable, and these results are for it with its symmetry kept."]}, "run_times": {"this_property": ["r²SCAN relaxation in a fixed cell, with its SCF unconverged (22 atoms, 192 k-points, spin-polarised): 9.0 min on 16 vCPUs (AMD EPYC).", "r²SCAN relaxation in a fixed cell (22 atoms, 192 k-points, spin-polarised, 3 steps): 27 min on 32 vCPUs (AMD EPYC).", "Together these used 17 vCPU-hours."]}}